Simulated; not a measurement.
{"fragment": "CH3Cl", "formula": "CH3Cl", "face": "NiSi₂(111)", "about": "Part of a network of reactions for the thermal atomic layer deposition of NiSi2 on itself. The slab was cut from the crystal at rev-vdW-DF2's lattice (a = 5.437 Å), and is 10.9 Å thick, with its lowest 50% of atoms held and Si outermost. In rev-vdW-DF2 it had the lowest surface energy of 18 endings of 9 low-index faces that aren't polar, each in its smallest cell, at chemical potentials midway between those of the film's equilibria with its two neighbouring solids. In rev-vdW-DF2's tests of this slab with Cl, CO and an adatom, a finer k-mesh than the energies' moved an energy of adsorption by up to 0.02 eV (2.5%), a wider cell (where the site was the same) by 0.009 eV (1.1%), and more held layers by 0.01 eV (1.2%), where the percentages are of those energies' mean size.", "method": "Plane-wave PAW DFT. rev-vdW-DF2 made the structures and vibrations, from starts that learned potentials proposed, and r²SCAN+rVV10, optB88-vdW and RPBE are single points on those structures. optB88-vdW is close kin to rev-vdW-DF2, so their agreement shows little, and RPBE has no dispersion, so it binds large fragments too weakly. A star marks what is adsorbed. Each fragment is alone in its cell on a clean face, where a film that grows is crowded and rough. Energies are electronic, with no zero-point energy unless they say so. The slab is Ni36Si72, with its lowest 54 atoms held, in a cell of 1.15 nm² by 27.5 Å, with a dipole correction. Its k-mesh is 2×2 shifted for structures and 3×3 shifted for energies, which are extrapolated from a Gaussian smearing of 0.2 eV. Each energy had a search for lower electronic states. rev-vdW-DF2's also tested for a magnet, and the other methods have spin only where it found one. Free molecules and solids were relaxed in rev-vdW-DF2 too, in cells and meshes of their own, and each method has one cutoff for them and the slab. Atoms count as bonded within 1.22 times the sum of their covalent radii plus 0.1 Å, and hollows of different stacking aren't told apart. Wavenumbers are with the slab held still, so by the reduced mass the stretch of a bond to one of its atoms is too low, by up to about half where that atom is much the lighter.", "search": "The learned potential PET-MAD relaxed 40 starts, which were made by docking it at random sites. It then tried 16 changes to the lowest. Another learned potential relaxed 96 more starts. DFT relaxed 5 of the proposed structures.", "known_errors": ["Against 9 binding energies of H, O and small molecules on Ru, Rh and Ir, derived from measurements, the mean absolute error was 0.33 eV (29% of the mean size) in rev-vdW-DF2, 0.49 (43%) in r²SCAN+rVV10, 0.33 (29%) in optB88-vdW and 0.29 (25%) in RPBE. In rev-vdW-DF2, all of them were too strong. RPBE's error is mostly that of NH₃ and two alkanes, which it binds too weakly or not at all. In rev-vdW-DF2, 7 differences between them of over 0.2 eV (0.61 on average) were 25% off, and 100% had the right sign. So rev-vdW-DF2 missed our pass mark (0.2 eV and 25%, with differences under 50% off and 85% right in sign). Trends between faces are barely tested. No measured case had a halogen, a precursor or a large ligand, or was on Mo or a compound.", "A random 75 early fragments were searched again, about three times as hard and from another seed. In rev-vdW-DF2 that found a state over 0.1 eV lower (3% of a mean formation energy) in 6 of them, by at most 0.8 eV. The larger ones among them had had about 50 to 65 starts on PET-MAD, where later ones have 112."], "adsorption_energy_eV": {"reaction": "CH3Cl(g) → CH3Cl*", "rev-vdW-DF2": -0.26, "r²SCAN+rVV10": -0.26, "optB88-vdW": -0.31, "RPBE": 0.11, "range": "0.42 eV, 179% of their mean size (0.05 eV without RPBE)", "signs": "differ, but only by RPBE's"}, "formation_energy_eV": {"reaction": "CH4(g) + HCl(g) → CH3Cl* + H2(g)", "rev-vdW-DF2": 0.59, "r²SCAN+rVV10": 0.68, "optB88-vdW": 0.52, "RPBE": 1.04, "range": "0.52 eV, 73% of their mean size (0.16 eV without RPBE)", "signs": "agree"}, "desorption": {"about": "Whole, by detailed balance with an ideal gas, assuming that every collision sticks with no barrier, on 15 sites a nm². It may react sooner. The adsorbate's atoms vibrate harmonically on a rigid slab, with imaginary modes and those under 50 cm⁻¹ raised to that, which understates the entropy of what is loosely bound.", "°C": [200, 300, 400], "rev-vdW-DF2_zero_point_change_on_adsorbing_eV": 0.02, "free_energy_of_adsorption_at_10_Pa_eV": {"rev-vdW-DF2": [0.75, 0.94, 1.13], "r²SCAN+rVV10": [0.74, 0.94, 1.13], "optB88-vdW": [0.7, 0.89, 1.08]}, "log10_rate_constant_per_s": {"rev-vdW-DF2": [12.0, 12.3, 12.5], "r²SCAN+rVV10": [12.0, 12.3, 12.4], "optB88-vdW": [11.5, 11.9, 12.1], "range": [0.5, 0.4, 0.4]}, "unbound_at_this_structure_or_too_weakly_bound_for_a_rate_in": ["RPBE"]}, "in_rev-vdW-DF2": {"bonded": "no bond to the slab", "bonds_to_the_slab_Å": "none, and the nearest contact is 3.11 Å", "own_bonds_Å": {"C1–H2": 1.09, "C1–H3": 1.1, "C1–H4": 1.1, "C1–Cl5": 1.8}, "bader_charge_e": 0.0, "bader_charges_e": {"C1": 0.12, "H2": 0.06, "H3": 0.05, "H4": 0.05, "Cl5": -0.27}, "work_function_eV": {"clean": 4.74, "with_it": 4.45}, "largest_move_of_a_slab_atom_Å": 0.03, "wavenumbers_cm-1": "21 32 52 53 67 100 688 994 998 1324 1420 1421 2966 3058 3080", "structure_Å": "C1 0.00 0.00 3.23; H2 0.02 0.25 4.29; H3 0.89 0.37 2.71; H4 -0.91 0.38 2.75; Cl5 -0.02 -1.79 3.09"}, "run_times": ["a search for a fragment's poses with the learned potential PET-MAD (113 atoms): 330 s on 16 vCPUs (AMD EPYC).", "relaxations with a learned potential, and not DFT (113 atoms): 13 s on one shared H100.", "rev-vdW-DF2 relaxation of a slab, 6 runs (108 to 113 atoms): 33 to 292 s each on 16 vCPUs (AMD EPYC).", "rev-vdW-DF2 single point on a slab, with a search for lower electronic states, 3 runs (108 to 113 atoms): 26 to 320 s each on 16 vCPUs (AMD EPYC).", "r²SCAN+rVV10 single point on a slab, with a search for lower electronic states, 2 runs (108 to 113 atoms): 128 to 282 s each on 16 vCPUs (AMD EPYC).", "optB88-vdW single point on a slab, with a search for lower electronic states, 2 runs (108 to 113 atoms): 47 to 78 s each on 16 vCPUs (AMD EPYC).", "RPBE single point on a slab, with a search for lower electronic states, 2 runs (108 to 113 atoms): 45 to 51 s each on 16 vCPUs (AMD EPYC).", "rev-vdW-DF2 force constants of an adsorbate by finite differences in the DFT code (113 atoms): 881 s on 16 vCPUs (AMD EPYC)."]}